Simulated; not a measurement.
{"formula": "BaGeN2", "space_group": "Cmce", "property": "orbital make-up of the electronic states", "method": {"name": "r²SCAN, with Löwdin's projections of the states", "program": "our DFT code", "known_error": "In our tests on 61 crystals, our DFT code and VASP agreed within 0.05 eV on a centre and 1 point on a share nine times in ten, but another choice of orbitals often changes a share by 10 to 60% of itself, and typically moves a centre by 0.1 eV, or by 0.3 for an early metal's d and 0.7 for a metal's p."}, "notes": ["Our DFT code projects the states on free atoms' orbitals, made orthogonal by Löwdin's method, and our own script averages over energy, so counts and shares are approximate.", "A shell's centre is the mean energy of the middle 80% of its filled states, over all its element's atoms, and its marks are the means around their 10% and 90% points. Its count includes its share of the bonds, so a formally empty shell has one too.", "What a shell has below the lowest energy that is counted, as in the 2s bands of N, O and F, is left out, so its count can be short.", "Energies are from the valence-band top, and states are counted down to −12 eV, or −17 for Ba 5p and Ge 4s. A shell may have gaps between its marks, so its centre is a mean and needn't be a level. Weight in a distant band can pull a mark far out, and the centre too.", "The shares of the highest filled and the lowest empty state are means over any states that are degenerate with them. Those within 0.3 eV can differ, since a flatter band nearby can outweigh that state.", "The empty d shell of Ba is projected on for the shares, and not for the counts.", "The d shell of Ba is wide enough to take in part of the neighbours' states, so its weight in the filled states can be too high.", "These states are calculated without spin–orbit coupling, which would split Ba 5p.", "The remaining notes are on the crystal's structure and ground state.", "The gap in r²SCAN is typically 20 to 30% too narrow, by our tests."], "caution": "Some of these results are doubtful; see the notes after them.", "values": {"filled_shells": {"Ba 5p": {"electrons_per_atom": 5.9, "centre_eV": -12.04, "lower_mark_eV": -13.0, "upper_mark_eV": -11.2}, "Ge 4s": {"electrons_per_atom": 1.0, "centre_eV": -10.43, "lower_mark_eV": -16.5, "upper_mark_eV": -5.1}, "Ge 4p": {"electrons_per_atom": 1.3, "centre_eV": -3.72, "lower_mark_eV": -6.3, "upper_mark_eV": -2.0}, "N 2p": {"electrons_per_atom": 4.5, "centre_eV": -2.05, "lower_mark_eV": -5.5, "upper_mark_eV": -0.5}}, "shares_within_0.3_eV_of_the_valence_band_top_percent": {"N 2p": 91, "Ba 5d": 5, "the rest": 4}, "shares_within_0.3_eV_of_the_conduction_band_bottom_percent": {"Ba 5d": 26, "N 2p": 14, "Ge 4s": 3, "Ge 4p": 3, "the rest": 53}, "shares_of_the_highest_filled_state_percent": {"N 2p": 95, "Ba 5d": 3, "the rest": 3}, "shares_of_the_lowest_empty_state_percent": {"Ba 5d": 19, "N 2p": 11, "Ge 4s": 3, "Ge 4p": 2, "the rest": 64}}, "structure": {"cell": {"a": 5.807, "b": 11.868, "c": 7.701}, "sites": [["Ba", "8f", 0, 0.1715, 0.0714], ["Ge", "8f", 0, 0.0554, 0.6453], ["N", "8e", 0.25, 0.3775, 0.25], ["N", "8f", 0, 0.1004, 0.4066]], "relaxed_in": "r²SCAN", "starting_structure": "a calculated one from the Open Quantum Materials Database"}, "ground_state": {"method": "r²SCAN", "program": "our DFT code", "energy_above_hull_meV_per_atom": 0, "magnetic_order": "none"}, "notes_on_the_results": {"notes": ["The highest energy at which Ba 5p holds most of the states is −11.28 eV, and the next band begins 2.35 eV above that.", "The rest of the states lies in shells that aren't named, such as most elements' outer s, or in no orbital, as between the atoms. At the conduction-band bottom it is so large that the named shells are a poor description. Most metals' empty p shells aren't projected on, so their neighbours' counts and shares take in part of that weight."]}, "run_times": {"this_property": ["Our DFT code, r²SCAN single point with density of states, 2 runs (16 atoms, 100 k-points, 968-point k-mesh for the density of states): 27 to 31 s each on 16 vCPUs (AMD EPYC).", "Of these, the runs added for the analysis of the shells (methods run: r²SCAN) used 8.3 vCPU-minutes.", "Of these, the runs added for the analysis of the band edges (methods run: r²SCAN) used 7.2 vCPU-minutes.", "A calculation may also rest on runs that weren't added for it."]}}